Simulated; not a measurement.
{"formula": "Eu3(BO3)2F3", "space_group": "C2/c", "property": "relaxed structure and formation energy", "method": {"name": "r²SCAN", "program": "dft", "known_error": "On oxides and halides in our tests, it missed measured formation enthalpies by 0.07 eV per atom and volumes by 1% on average. Its competing phases and elements may have used any of our builds. Put on one zero, their energies agreed within 0.13 meV per atom in nine of ten, but about one magnetic run in fifty ended in another state."}, "notes": ["A learned potential took the relaxation's first steps, and DFT finished it. No distortion of lower symmetry was looked for, except any that an order of spins or orbitals brings, so the crystal may be unstable against one.", "The hull is built from a list of measured and predicted phases of these elements, in the same method. Most of those were relaxed by a learned potential and then loosely by DFT, which in a few left the potential's cell as it was.", "A label such as Eu1 counts that element's sites, in the structure's order.", "Our list of phases has no other structure of this formula, so none was compared.", "The relaxed crystal is itself among the listed phases, one from the Materials Project.", "r²SCAN puts Eu's filled 4f levels too high, which narrows the gap of a compound of divalent Eu or closes it, and its volume can be 5% too small. It also binds trivalent Eu too weakly, by about 0.6 eV for each Eu atom beyond its usual error, in our test against measurement.", "Beside the open 4f shell of trivalent Ce, Eu or Yb, the gap in r²SCAN usually opens at the 4f levels, and was 4 to 8 times too narrow in our tests on five oxides.", "r²SCAN can choose the wrong magnetic order, or give one to a crystal that really has none."], "caution": "Some of these results are doubtful; see the notes after them.", "values": {"formation_energy_eV_per_atom": -3.27, "energy_above_hull_meV_per_atom": 31, "cohesive_energy_eV_per_atom": 6.03, "band_gap_eV": 0.22, "gap_is_direct": false, "least_direct_gap_eV": 0.24, "density_g_per_cm3": 6.32, "volume_Å3_per_atom": 11.84, "magnetic_order": "ferromagnetic", "kind_of_order_is_decided_in_this_method": true, "net_moment_μB_per_formula_unit": 18.0, "dimensions_of_bonding": 3, "is_polar": false, "nearest_neighbours_Å": {"B–O": 1.37, "Eu–F": 2.29}, "neighbours": {"Eu1": "5 F (1 at 2.36, 2 at 2.40 and 2 at 2.68 Å) and 4 O (2 at 2.37 and 2 at 2.40 Å)", "Eu2": "2 F at 2.29 and 2.52 Å and 7 O at 2.33 to 2.74 Å", "B": "3 O (2 at 1.37 and 1 at 1.39 Å)", "O1 and O3": "1 B at 1.37 to 1.39 Å and 3 Eu at 2.33 to 2.64 Å", "O2": "1 B at 1.37 Å and 3 Eu (1 at 2.37, 1 at 2.40 and 1 at 2.74 Å)", "F1 and F2": "3 Eu at 2.29 to 2.68 Å"}, "shortest_distances_of_other_pairs_Å": {"Eu–B": 2.89, "Eu–Eu": 3.79}, "lowest_mixture_of_other_formulas": [{"formula": "EuBO3", "space_group": "Cmcm", "share_of_atoms": 0.6, "formation_energy_eV_per_atom": -3.023, "structure_is_by_analogy": true}, {"formula": "Eu2F5", "space_group": "C2/c", "share_of_atoms": 0.3, "formation_energy_eV_per_atom": -4.216, "structure_is_from": "our own calculations"}, {"formula": "Eu3B8O16", "space_group": "P-1", "share_of_atoms": 0.077, "formation_energy_eV_per_atom": -2.88, "structure_is_by_analogy": true}, {"formula": "O2", "space_group": "C2/m", "share_of_atoms": 0.023, "formation_energy_eV_per_atom": -0.028, "structure_is_from": "the Materials Project"}], "energy_above_that_mixture_meV_per_atom": 31}, "structure": {"cell": {"a": 12.878, "b": 6.278, "c": 8.272, "beta": 97.67}, "sites": [["Eu", "4e", 0, 0.1048, 0.25], ["Eu", "8f", 0.1744, 0.3941, 0.68], ["B", "8f", 0.1797, 0.0944, 0.0222], ["O", "8f", 0.1507, 0.2264, 0.1408], ["O", "8f", 0.146, 0.1123, 0.859], ["O", "8f", 0.2416, 0.4478, 0.4274], ["F", "4e", 0, 0.4813, 0.25], ["F", "8f", 0.0524, 0.1799, 0.5338]], "relaxed_in": "r²SCAN", "before_relaxation": {"source": "a calculated one from the Materials Project", "space_group": "C2/c", "cell": {"a": 13.076, "b": 6.393, "c": 8.405, "beta": 96.43}, "sites": [["Eu", "4e", 0, 0.1064, 0.25], ["Eu", "8f", 0.1716, 0.3905, 0.6802], ["B", "8f", 0.183, 0.0836, 0.0204], ["O", "8f", 0.1516, 0.2256, 0.1282], ["O", "8f", 0.1526, 0.0904, 0.858], ["O", "8f", 0.2395, 0.4425, 0.4238], ["F", "4e", 0, 0.48, 0.25], ["F", "8f", 0.0517, 0.1766, 0.542]]}}, "notes_on_the_results": {"notes": ["Through its 4 O and 5 F, Eu1 shares edges with 8 Eu, and corners with 2 Eu and 4 B. Through its 7 O and 2 F, Eu2 shares faces with 2 Eu, edges with 4 Eu and 2 B, and corners with 4 Eu and 3 B. Through its 3 O, B shares edges with 2 Eu, and corners with 5 Eu.", "The formation energy is relative to distorted bcc Eu (antiferromagnetic in r²SCAN), α-rhombohedral B, O₂ molecules and F₂ molecules.", "Its Eu has a moment of about 6 μB, which marks it as trivalent, or nearly so. The real trivalent ion has no moment in its ground state, since its orbital moment, which is left out here, cancels its spin. r²SCAN also puts its one empty majority-spin 4f level at or just above the Fermi level, which closes any real gap or makes it far too narrow.", "The band gap is indirect, from a point near k = (0.88, 0, −0.19) to Γ. Both edges of the gap belong to the majority spin. The least direct gap within one spin lies at a point near k = (0.45, 0.01, −0.14). Here k is in the reciprocal axes of the conventional cell."]}, "run_times": {"relaxation_and_ground_state": ["The learned potential PET-OMat, first guess at the structure, which DFT may not use (28 atoms): 9 s on 4 vCPUs (AMD EPYC).", "r²SCAN single point, 27 runs (spin-polarised): from 7 s (28 atoms, 30 k-points) to 1.9 min (112 atoms, 30 k-points) on 16 vCPUs, summing to 18 min.", "r²SCAN relaxation, 4 runs (spin-polarised): from 31 s (28 atoms, 120 k-points, 6 steps) to 6.3 min (112 atoms, 18 k-points, 6 steps) on 16 vCPUs, summing to 9.7 min.", "r²SCAN single point with band energies, 2 runs (28 atoms, 120 k-points, spin-polarised): 38 s (bands at 132 k-points) and 66 s (bands at 83 k-points) on 16 vCPUs.", "Together these used 7.7 vCPU-hours."]}}